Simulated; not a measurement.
{"formula": "Sc2ZrAu4Zn2", "space_group": "Amm2", "property": "electric field gradients and quadrupole couplings", "method": {"name": "r²SCAN", "program": "dft", "known_error": "These runs use's own PAW data, which differ from the ground state's."}, "notes": ["The gradients are for atoms at rest. Vzz is the tensor's principal value of largest size. A coupling is the size of eQVzz/h, for the isotope's tabulated quadrupole moment Q (Stone, IAEA, INDC(NDS)-0833, 2021). A site's number counts its element's sites in the structure's order.", "Spin–orbit coupling is left out, which can move the gradients at and beside Au. In our tests it moved some heavy elements' by next to nothing, and Bi's in Bi₂Se₃ by over half."], "caution": "Some of these results are doubtful; see the notes after them.", "values": {"sites": {"Sc": {"Vzz_1e21_V_per_m2": -1.36, "asymmetry": 0.71, "isotope": "45Sc", "quadrupole_coupling_size_MHz": 7.22, "highest_NQR_line_MHz": 1.46}, "Zr": {"Vzz_1e21_V_per_m2": -1.75, "asymmetry": 0.01, "isotope": "91Zr", "quadrupole_coupling_size_MHz": 7.46, "highest_NQR_line_MHz": 2.24}, "Au1": {"Vzz_1e21_V_per_m2": -16.1, "asymmetry": 0.44, "Vzz_axis": "along c (towards a neighbouring Zr)", "isotope": "197Au", "quadrupole_coupling_size_MHz": 213, "highest_NQR_line_MHz": 110}, "Au2": {"Vzz_1e21_V_per_m2": 13.5, "asymmetry": 0.01, "Vzz_axis": "along a", "isotope": "197Au", "quadrupole_coupling_size_MHz": 179, "highest_NQR_line_MHz": 89.4}, "Au3": {"Vzz_1e21_V_per_m2": 28.4, "asymmetry": 0.19, "Vzz_axis": "along a", "isotope": "197Au", "quadrupole_coupling_size_MHz": 376, "highest_NQR_line_MHz": 189}, "Zn": {"Vzz_1e21_V_per_m2": -2.73, "asymmetry": 0.4, "isotope": "67Zn", "quadrupole_coupling_size_MHz": 8.04, "highest_NQR_line_MHz": 2.34}}}, "structure": {"cell": {"a": 3.462, "b": 12.617, "c": 7.581}, "sites": [["Sc", "4d", 0, 0.1861, 0], ["Zr", "2a", 0, 0, 0.3907], ["Au", "2a", 0, 0, 0.7753], ["Au", "2b", 0.5, 0, 0.0785], ["Au", "4e", 0.5, 0.1769, 0.3094], ["Zn", "4e", 0.5, 0.1366, 0.6526]], "relaxed_in": "r²SCAN", "starting_structure": "a calculated one, made by putting other elements into a structure from the Materials Project or the Crystallography Open Database and relaxing it with the learned potential PET-OMat"}, "ground_state": {"method": "r²SCAN", "program": "dft", "energy_above_hull_meV_per_atom": 54, "magnetic_order": "none"}, "notes_on_the_results": {"notes": ["By Löwdin's projections in the DFT code, Au1's d orbitals hold 9.68 electrons, and dxy + dx²−y² − (dxz + dyz)/2 − dz² is +0.04, with z along the axis of Vzz; Au2's d orbitals hold 9.61 electrons, and dxy + dx²−y² − (dxz + dyz)/2 − dz² is −0.02, with z along the axis of Vzz; Au3's d orbitals hold 9.58 electrons, and dxy + dx²−y² − (dxz + dyz)/2 − dz² is −0.01, with z along the axis of Vzz. These counts move charge from anions to cations, so they compare only between sites with like neighbours, and to about 0.03 electron. A positive imbalance makes Vzz more positive, but uneven p orbitals, which aren't counted, often outweigh it.", "The gradient at Au1, Au2 and Au3 is less sure than the known error says. Those of linear gold(I) were 11 to 38% too small, and those of square-planar gold(III) up to 1.9 mm/s off, most of all where the measured one is near zero.", "At Sc, Zr and Zn, a coarser mesh of k-points may change the gradient by up to a quarter, or by 0.04 × 10²¹ V/m² where it is small."]}, "run_times": {"this_property": ["r²SCAN single point with electric field gradients (9 atoms, 2,496 k-points): 69 s on 16 vCPUs (Intel Xeon).", "r²SCAN single point with electric field gradients on a coarser k-mesh as a check (9 atoms, 1,248 k-points): 99 s on 4 vCPUs (Intel Xeon).", "r²SCAN single point (9 atoms, 528 k-points): 55 s on 4 vCPUs (AMD EPYC).", "Together these used 29 vCPU-minutes."]}}